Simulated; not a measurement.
{"formula": "Cs4HfSe4", "space_group": "I-42m", "property": "effective masses", "method": {"name": "r²SCAN+rVV10 without spin–orbit coupling or phonons, as the bare bands' conductivity masses, averaged over each edge's carriers at 300 K", "program": "The DFT code and BoltzTraP2 26.3.1", "known_error": "We have no test on bands as narrow as its holes', whose masses depend strongly on the functional, and whose real carriers often hop as small polarons, while in our tests the electrons' masses of 12 semiconductors were 8% off HSE06's."}, "notes": ["A carrier's mass is the harmonic mean over directions.", "The distance to the next band is the least at one k-point, among the states within 0.1 eV of the edge.", "Spin–orbit coupling splits a degenerate valence top, and can make the holes' density-of-states mass lighter.", "Coordinates of k are in the reciprocal axes of the conventional cell.", "The remaining notes are on the crystal's structure and ground state.", "The gap in r²SCAN+rVV10 is typically 20 to 30% too narrow, by our tests."], "caution": "The crystal's structure or ground state is in some doubt; see the notes after the results.", "values": {"electron_mass_mₑ": 0.94, "electron_masses_by_direction_mₑ": {"in the ab plane": 1.1, "along c": 0.74}, "electron_density_of_states_mass_mₑ": 0.91, "effective_density_of_conduction_states_at_300_K_per_cm3": 2.2e+19, "conduction_bottom_at": "zone-boundary point k = (0, 0, 1)", "distance_to_the_next_conduction_band_eV": 0.3, "hole_mass_mₑ": 3.1, "hole_masses_by_direction_mₑ": {"in the ab plane": 4.0, "along c": 2.1}, "hole_density_of_states_mass_mₑ": 4.8, "effective_density_of_valence_states_at_300_K_per_cm3": 2.7e+20, "valence_top_at": "zone-boundary point k = (0, 0, 1)", "distance_to_the_next_valence_band_eV": 0.0}, "structure": {"cell": {"a": 7.24, "c": 14.322}, "sites": [["Cs", "8i", 0.1929, 0.1929, 0.3555], ["Hf", "2a", 0, 0, 0], ["Se", "8i", 0.1986, 0.1986, 0.1029]], "relaxed_in": "r²SCAN+rVV10", "starting_structure": "a calculated one from the Alexandria database"}, "ground_state": {"method": "r²SCAN+rVV10", "program": "dft", "energy_above_hull_meV_per_atom": 29, "magnetic_order": "none"}, "notes_on_the_results": {"notes": ["Two bands meet at the valence top, to within 5 meV.", "The remaining notes are on the crystal's structure and ground state.", "The crystal lies 29 meV per atom above another structure of this formula, one built by analogy with a form of Cs₄SiSe₄, in space group P-43n."]}, "run_times": {"this_property": ["r²SCAN+rVV10 single point with band energies (9 atoms, 32 k-points, bands at 20 k-points): 26 s on 4 vCPUs (Intel Xeon).", "r²SCAN+rVV10 single point with band energies, 4 runs (9 atoms, 32 k-points): from 9 s (bands at 72 k-points) to 64 s (bands at 320 k-points) on 16 vCPUs, summing to 2.1 min.", "BoltzTraP2, band interpolation and Boltzmann transport (9 atoms, 5 bands, 186 irreducible k-points): 5 s on 4 vCPUs (AMD EPYC).", "Together these used 36 vCPU-minutes."]}}